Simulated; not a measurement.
{"film": "amorphous In–Ga–Zn oxide (In:Ga:Zn = 2:1:2)", "defect": "two H in an oxygen vacancy", "series": "Pairs of H in oxygen vacancies in amorphous In–Ga–Zn oxide (In:Ga:Zn = 2:1:2), from site to site", "method": "Plane-wave PAW DFT in our DFT code, at the one k-point (¼, ¼, ¼) and at the film's own fixed lattice. r²SCAN found the structures, with the middle of a smooth cutoff at 330 eV in the searches and then at 540 eV. HSE06, DD-PBE0 and HISS are single points at those structures, at 510 eV. DD-PBE0 has 1/ε∞ = 0.265 of exact exchange, by the film's calculated ε∞, and HISS is a double range-separated hybrid. An even number of electrons was relaxed without spin, and then tested for a lower magnetic state in r²SCAN, but in the hybrids only at saddles with a narrow gap. \"HSE06, relaxed\" is no single point, but has each structure converged again in HSE06. At each charge DFT relaxed starting structures about the site, and for a full shell that stayed there a learned potential proposed more. The lowest form at the site was taken, which needn't be the lowest in the cell. Where hops were searched, it then settled, step by step, into any lower minimum that it reaches with its electrons kept, either over less than 0.2 eV or, if that minimum is no hop away, by a way no higher than its lowest hop. Values are for the settled form unless they say otherwise. At charge 0 only forms with both H on metals were searched, and others may lie lower. At +2, which was searched less widely, the pair is H₂, or one H on metal with a hydroxyl near it. A formation energy has the Fermi level at the conduction edge, counts O from ½O₂ and H from ½H₂ at rest, and has Kumagai and Oba's correction for a charge's images. A level (q/q′) is the Fermi level at which those charges tie. Levels are counted from the same method's conduction edge in the perfect cell, with its atoms at rest, so a negative one is in the gap and a positive one in the band. That edge is at Γ, from a 2×2×2 mesh. Electrons that spread over more than a quarter of the atoms are the band's, and give no value. Atoms' shares and charges, lengths and harmonic wavenumbers are r²SCAN's. A free energy adds the ideal gas and three modes for each atom that comes or goes, and no other change in the film's vibrations or edges. To see whether the glass itself had relaxed, each full shell's form was undone, with any missing O put back in the best of up to 25 holes. A form one hop away wasn't, and may include such a gain. It's the end of one of the lowest few hops, and others may end lower. In, Ga and Zn count as bonded to O within 2.65, 2.35 and 2.5 Å, and to H within 2.45, 2.2 and 2.25. A bond to O is broken or made if it passes that by 0.15 Å on both sides. Coordinates are in Å from the O, the vacant site, the H or the middle of two H.", "film's_making": "The film is modelled by 7 cubic, periodic and stoichiometric cells of 161 atoms, with no surface and no hydrogen of their own. A learned potential cooled each from a melt, at 10 K/ps from 1,900 to 700 K, at no pressure. 1 more of this film's cells was dropped for beginning to crystallise. r²SCAN relaxed the cells to zero pressure, though a cube keeps a shear stress of about 1 GPa, and aged them: it put a vacancy (neutral, and +2) or a proton at each O, or a hydride beside each metal atom, relaxed, undid that and relaxed again, and kept any form that was over 0.04 eV lower with no O–O or metal–metal bond. A wider search can still find lower ones. A sputtered or ALD film isn't made so, and its structure may differ.", "known_errors": "At 34 sites r²SCAN's search was repeated with twice the effort and another seed. Of their 60 forms, 49 kept their energy within 0.05 eV. Seven came out lower, by up to 0.4 eV (about 30% of r²SCAN's gap), and four higher, by up to 0.75. Forms in five compositions were relaxed again in cells eight times as large, in r²SCAN at the lower cutoff and with no new search. Some bare vacancies then gave their electrons to the band, and fell by 0.4 to 1.5 eV (30% of r²SCAN's gap or more), so the small cell can hold forms that a film wouldn't. They were all three neutral ones whose filled level lay within 0.3 eV of the conduction edge, three of 13 from there to 0.7, and seven of nine at +1 within 0.6, but none of 13 deeper forms. With electrons kept at the defect, 39 levels moved by 0.05 eV (root mean square; 4% of that gap), and 81 formation energies by 0.06, but 20 others, in which more than five atoms move over 0.5 Å, by 0.18 (15%). At the same structures, 16 r²SCAN levels differed in VASP by 0.04 eV, and 40 formation energies by 0.07 (root mean squares; 3 and 5% of the gap). From each method's conduction edge, 29 levels lay on average 0.57 eV higher in r²SCAN than in the RPA with G₀W₀'s edge, and 0.40 higher in HSE06 (19 and 14% of G₀W₀'s gap). DD-PBE0's and HISS's differed from the RPA's by 2 and 5% of it (root mean squares), though their gaps are 17% wider.", "lab_check": "We found no measured thermodynamic level or formation energy of this defect in an amorphous film, so those and their trends with composition are unchecked. HSE06's gap of amorphous InGaZnO₄ is 21% under measured ones, and DD-PBE0's and HISS's are 8 to 9% over.", "cell": {"atoms": "In28 Ga14 Zn28 O91", "side_Å": 12.72, "film's_density_g/cm³": 6.03}, "site": "cell 4, site 117 (In2Zn2), an O that was chosen at random, apart from its cell's others", "that_O_in_the_perfect_film": {"its_metals_(and_how_many_O_each_has)": "Zn at 2.03 Å (4 O), Zn at 2.08 Å (4 O), In at 2.11 Å (5 O), In at 2.25 Å (6 O)", "Bader_charge_e": -1.28, "electron's_potential_energy_over_the_mean_at_O_eV": 0.07, "atoms_within_3.5_Å_xyz": "O 0.00 0.00 0.00; Zn -1.51 -0.45 1.28; Zn 1.15 0.07 1.73; In -0.45 0.89 -1.86; In 1.42 -1.36 -1.10; O 2.43 -1.25 0.75; O -0.19 -0.82 2.80; O 0.15 -0.93 -2.81; O 2.78 0.42 -1.50; O -2.57 -0.19 -1.89; O -2.33 -2.17 0.77; O -2.56 1.03 1.98; O 0.96 2.40 -2.30"}, "cell's_gap_eV": {"r²SCAN": 1.25, "HSE06": 2.37, "DD-PBE0": 3.21, "HISS": 3.31, "HSE06, relaxed": 2.43}, "calculated_static_permittivity_in_the_correction": 13.2, "charges": [{"charge": "+2", "starting_structures": "31, of which 2 went to another place or bonding", "hydrogen_is": "one H on metal and a hydroxyl", "hydrogen": [{"nearest_O_Å": 2.627, "its_metals": "In at 1.92 Å (5 O), In at 2.01 Å (5 O)", "other_H_Å": 2.534, "Bader_charge_e": -0.45}, {"nearest_O_Å": 1.003, "next_O_Å": 1.61, "between_those_O_Å": 2.55, "nearest_O's_metals": "In at 2.10 Å (6 O), Zn at 2.15 Å (5 O), In at 2.38 Å (5 O)", "other_H_Å": 2.534, "Bader_charge_e": 0.63}], "from_the_chosen_site_Å": 1.74, "film's_change": {"furthest_move": "Zn by 0.95 Å", "move_over_0.5_Å": "2 Zn, 2 In and 2 O", "bonds_broken": "1 In–O and 1 Zn–O", "bonds_made": "2 In–O and 2 Zn–O"}, "H's_wavenumbers_cm⁻¹": [2931, 1197, 1084, 1029, 988, 664], "formation_energy_eV": {"r²SCAN": 1.66, "HSE06": 1.71, "DD-PBE0": 2.4, "HISS": 2.41}, "of_which_the_images'_correction_in_r²SCAN_eV": 0.36, "to_add_for_a_free_energy_eV": {"note": "Those two gases can't be in equilibrium together. In H₂, water sets a far lower potential for O, which wasn't calculated."}}, {"charge": "+1", "starting_structures": "2, of which 2 gave electrons to the conduction band", "no_form": "r²SCAN found none here, and the hybrids weren't tried."}, {"charge": "0", "starting_structures": "39", "hydrogen_is": "two H on metals", "hydrogen": [{"nearest_O_Å": 2.624, "its_metals": "In at 1.89 Å (5 O), In at 1.94 Å (4 O)", "other_H_Å": 2.655, "Bader_charge_e": -0.45}, {"nearest_O_Å": 2.585, "its_metals": "In at 1.93 Å (4 O), In at 2.05 Å (5 O)", "other_H_Å": 2.655, "Bader_charge_e": -0.45}], "from_the_chosen_site_Å": 1.36, "film's_change": {"furthest_move": "Zn by 1.06 Å", "move_over_0.5_Å": "3 Zn, 4 O and 2 In", "bonds_broken": "3 In–O and 2 Zn–O", "bonds_made": "3 In–O, 1 Ga–O and 2 Zn–O"}, "atoms_within_3.5_Å_xyz": "H 0.39 1.27 0.00; H -0.39 -1.27 0.00; In 0.03 -0.02 -1.41; O 2.23 -0.74 -1.10; In 0.87 -2.69 -0.77; O -1.89 0.78 -2.19; Zn 0.89 -1.31 2.63; O -0.11 -1.90 -2.49; In 0.78 3.02 0.60; O 1.76 -2.45 1.14; O 0.83 1.06 -2.96; Zn -2.33 2.20 -0.94; O -1.43 3.10 0.48; O 2.32 -0.09 2.57", "H's_wavenumbers_cm⁻¹": [1515, 1132, 881, 710, 636, 590], "formation_energy_eV": {"r²SCAN": 3.75, "HSE06": 3.49, "DD-PBE0": 3.47, "HISS": 3.51, "HSE06, relaxed": 3.51}, "a_lower_form_one_hop_away": {"hop": "from two H on metals to one H on metal and a hydroxyl", "barrier_in_r²SCAN_eV": 0.78, "formation_energy_eV": {"r²SCAN": 3.22, "HSE06": 2.93, "DD-PBE0": 2.93, "HISS": 3.14, "HSE06, relaxed": 2.94}}, "to_add_for_a_free_energy_eV": {"note": "Those two gases can't be in equilibrium together. In H₂, water sets a far lower potential for O, which wasn't calculated."}}], "level_(+2/0)_from_the_conduction_edge_eV": {"r²SCAN": 1.05, "HSE06": 0.89, "DD-PBE0": 0.53, "HISS": 0.55}, "that_level_with_the_lower_forms_one_hop_away_eV": {"r²SCAN": 0.78, "HSE06": 0.61, "DD-PBE0": 0.27, "HISS": 0.36}, "stable_charge_at_the_conduction_edge,_before_any_hop": {"r²SCAN": "+2", "HSE06": "+2", "DD-PBE0": "+2", "HISS": "+2"}, "those_methods_agree_on_it": true, "formation_energy_of_this_site's_vacancy_with_no_H,_before_any_settling_elsewhere,_by_charge_eV": {"+2": {"r²SCAN": 2.5, "HSE06": 2.49, "DD-PBE0": 3.19, "HISS": 3.16, "HSE06, relaxed": 2.58}, "0": {"r²SCAN": 3.38, "HSE06": 3.14, "DD-PBE0": 3.18, "HISS": 3.53, "HSE06, relaxed": 3.16}}, "energy_of_filling_it_from_H₂,_for_each_H,_with_electrons_at_the_conduction_edge_eV": {"from charge 0 to 0": {"r²SCAN": 0.19, "HSE06": 0.17, "DD-PBE0": 0.15, "HISS": -0.01, "HSE06, relaxed": 0.18}, "from charge +2 to 0": {"r²SCAN": 0.63, "HSE06": 0.5, "DD-PBE0": 0.14, "HISS": 0.17, "HSE06, relaxed": 0.47}}, "notes": ["At charge +2, relaxing in HSE06 led to another structure, with a move of 0.6 Å, so that has no value.", "HSE06's relaxation of the perfect film moved an atom by 0.7 Å, so its formation energies may include a change of the film's own."], "note_on_the_runs": "A run of rough relaxations has up to four, with the time of all and the steps of the longest.", "run_times": ["rough r²SCAN relaxations of a search, in our DFT code, 42 runs (161 to 162 atoms): 46 to 685 s each on 8 vCPUs (AMD EPYC, Intel Xeon).", "relaxations with a learned potential, and not DFT, 2 runs (162 atoms): 6 to 9 s each on one shared H100.", "r²SCAN relaxation and single point, in our DFT code, 2 runs (162 atoms): 274 to 310 s each on 8 vCPUs (AMD EPYC, Intel Xeon).", "single points in HSE06, DD-PBE0, HISS, with the search for lower states, in our DFT code, 3 runs (161 to 162 atoms): 37 to 42 s each on one H200.", "HSE06 relaxation and single point, in our DFT code, 3 runs (161 to 162 atoms): 25 to 32 s each on one H200.", "r²SCAN force constants by finite differences, in our DFT code, 3 runs (161 to 162 atoms): 234 to 687 s each on 8 vCPUs (AMD EPYC).", "the molecule O₂ in each method, in our DFT code (2 atoms): 48 s on one H200.", "the molecule H₂ in each method, in our DFT code (2 atoms): 104 s on one H200.", "r²SCAN relaxation and single point, in our DFT code (161 atoms): 18 s on one H200.", "single points in r²SCAN, HSE06, DD-PBE0, HISS, with the search for lower states, in our DFT code (161 atoms): 116 s on one H200.", "single points in HSE06, with the search for lower states, in our DFT code (161 atoms): 42 s on one H200."]}